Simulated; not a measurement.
{"formula": "Al2Si2O7", "space_group": "C2/c", "property": "Raman spectrum", "method": {"name": "harmonic modes at Γ, from force constants, Born charges and Raman tensors by perturbation theory in r²SCAN, with Placzek's formula for a powder's areas at 532 nm and 300 K, off resonance", "program": "The DFT code, with our own scripts for the modes, their symmetries and their areas", "known_error": "In our tests on 40 insulators, half of 110 measured Raman lines were met within 1.4%, and nine in ten within 7%; the line of largest area was the one that is measured strongest in 8 of 10 crystals (whose spectra we took from memory), and no efficiency was set against a measured one."}, "notes": ["Strongest means of largest area. Widths aren't calculated, and a narrow line may stand taller.", "Only a few kinds of bond are examined in naming a mode's motion, so it may also stretch others.", "The remaining notes are on the crystal's structure and ground state.", "The gap in r²SCAN is typically 20 to 30% too narrow, by our tests."], "caution": "Some of these results are doubtful; see the notes after them.", "values": {"lines_allowed_by_symmetry": 33, "strongest_line_cm-1": 492, "strongest_line_percent_of_area": 24, "strongest_line_efficiency_1e-9_per_cm_per_sr": 13, "total_efficiency_1e-9_per_cm_per_sr": 54, "lines": [{"frequency_cm-1": 140, "symmetry": "Ag", "area_percent_of_strongest": 16, "kinetic_energy_and_motion": "O 77%, Si 23%"}, {"frequency_cm-1": 165, "symmetry": "Bg", "area_percent_of_strongest": "<1", "kinetic_energy_and_motion": "O 66%, Si 27%"}, {"frequency_cm-1": 176, "symmetry": "Ag", "area_percent_of_strongest": 70, "kinetic_energy_and_motion": "O 92%"}, {"frequency_cm-1": 186, "symmetry": "Bg", "area_percent_of_strongest": 3, "kinetic_energy_and_motion": "O 77%, Si 17%"}, {"frequency_cm-1": 236, "symmetry": "Bg", "area_percent_of_strongest": 4, "kinetic_energy_and_motion": "O 80%, Si 17%"}, {"frequency_cm-1": 282, "symmetry": "Bg", "area_percent_of_strongest": "<1", "kinetic_energy_and_motion": "Al 50%, O 33%, Si 17%"}, {"frequency_cm-1": 289, "symmetry": "Ag", "area_percent_of_strongest": 41, "kinetic_energy_and_motion": "O 42%, Al 38%, Si 20%"}, {"frequency_cm-1": 326, "symmetry": "Ag", "area_percent_of_strongest": 3, "kinetic_energy_and_motion": "Al 74%, O 21%"}, {"frequency_cm-1": 339, "symmetry": "Bg", "area_percent_of_strongest": 1, "kinetic_energy_and_motion": "Al 51%, O 35%"}, {"frequency_cm-1": 347, "symmetry": "Ag", "area_percent_of_strongest": 5, "kinetic_energy_and_motion": "O 76%"}, {"frequency_cm-1": 360, "symmetry": "Bg", "area_percent_of_strongest": 1, "kinetic_energy_and_motion": "O 83%"}, {"frequency_cm-1": 373, "symmetry": "Ag", "area_percent_of_strongest": 20, "kinetic_energy_and_motion": "O 59%, Si 24%, Al 17%"}, {"frequency_cm-1": 410, "symmetry": "Bg", "area_percent_of_strongest": 3, "kinetic_energy_and_motion": "O 66%, Si 19%"}, {"frequency_cm-1": 414, "symmetry": "Bg", "area_percent_of_strongest": 3, "kinetic_energy_and_motion": "O 85%"}, {"frequency_cm-1": 425, "symmetry": "Ag", "area_percent_of_strongest": 22, "kinetic_energy_and_motion": "O 85%"}, {"frequency_cm-1": 470, "symmetry": "Ag", "area_percent_of_strongest": 20, "kinetic_energy_and_motion": "O 71%, Al 23%"}, {"frequency_cm-1": 492, "symmetry": "Ag", "area_percent_of_strongest": 100, "kinetic_energy_and_motion": "O 79%"}, {"frequency_cm-1": 506, "symmetry": "Bg", "area_percent_of_strongest": "<1", "kinetic_energy_and_motion": "O 68%, Al 24%"}, {"frequency_cm-1": 524, "symmetry": "Bg", "area_percent_of_strongest": "<1", "kinetic_energy_and_motion": "O 45%, Al 33%, Si 22%"}, {"frequency_cm-1": 561, "symmetry": "Bg", "area_percent_of_strongest": "<1", "kinetic_energy_and_motion": "O 49%, Al 27%, Si 24%"}, {"frequency_cm-1": 587, "symmetry": "Ag", "area_percent_of_strongest": 4, "kinetic_energy_and_motion": "O 54%, Al 27%, Si 19%"}, {"frequency_cm-1": 612, "symmetry": "Bg", "area_percent_of_strongest": "<1", "kinetic_energy_and_motion": "O 63%, Al 31%"}, {"frequency_cm-1": 614, "symmetry": "Ag", "area_percent_of_strongest": 10, "kinetic_energy_and_motion": "O 40%, Al 39%, Si 21%"}, {"frequency_cm-1": 692, "symmetry": "Ag", "area_percent_of_strongest": 3, "kinetic_energy_and_motion": "Al 42%, O 31%, Si 27%"}, {"frequency_cm-1": 707, "symmetry": "Bg", "area_percent_of_strongest": 2, "kinetic_energy_and_motion": "O 42%, Al 36%, Si 22%"}, {"frequency_cm-1": 726, "symmetry": "Ag", "area_percent_of_strongest": 12, "kinetic_energy_and_motion": "Si 55%, O 43%"}, {"frequency_cm-1": 948, "symmetry": "Bg", "area_percent_of_strongest": 2, "kinetic_energy_and_motion": "O 85%; stretches Si–O"}, {"frequency_cm-1": 949, "symmetry": "Ag", "area_percent_of_strongest": 13, "kinetic_energy_and_motion": "O 76%, Si 24%; stretches Si–O"}, {"frequency_cm-1": 983, "symmetry": "Ag", "area_percent_of_strongest": 19, "kinetic_energy_and_motion": "O 78%, Si 22%; stretches Si–O"}, {"frequency_cm-1": 1006, "symmetry": "Bg", "area_percent_of_strongest": 7, "kinetic_energy_and_motion": "O 71%, Si 28%; stretches Si–O"}, {"frequency_cm-1": 1066, "symmetry": "Ag", "area_percent_of_strongest": 35, "kinetic_energy_and_motion": "O 75%, Si 22%; stretches Si–O"}, {"frequency_cm-1": 1084, "symmetry": "Bg", "area_percent_of_strongest": 3, "kinetic_energy_and_motion": "O 85%; stretches Si–O"}, {"frequency_cm-1": 1130, "symmetry": "Bg", "area_percent_of_strongest": "<1", "kinetic_energy_and_motion": "O 66%, Si 34%; stretches Si–O"}], "optical_modes_by_where_symmetry_allows_them": {"Raman": "16Ag + 17Bg", "infrared": "15Au + 15Bu"}, "mean_electronic_permittivity": 2.71}, "structure": {"cell": {"a": 6.91, "b": 7.656, "c": 9.4, "beta": 111.5}, "sites": [["Al", "8f", 0.1753, 0.0743, 0.4782], ["Si", "8f", 0.2386, 0.2533, 0.7953], ["O", "4e", 0, 0.6817, 0.25], ["O", "8f", 0.1078, 0.0901, 0.1055], ["O", "8f", 0.2144, 0.4209, 0.106], ["O", "8f", 0.2192, 0.2685, 0.366]], "relaxed_in": "r²SCAN", "starting_structure": "a calculated one from the Materials Project"}, "ground_state": {"method": "r²SCAN", "program": "dft", "energy_above_hull_meV_per_atom": 8, "magnetic_order": "none"}, "notes_on_the_results": {"notes": ["The line at 176 cm⁻¹ is 70% as strong as the strongest, so the calculation's error could make them change places.", "In the vibration at 492 cm⁻¹, with the largest move of an atom taken as 0.1 Å, the first-order changes of length include 0.00 to +0.02 Å for Si–O (1.59 to 1.65 Å long, and changing most at 1.65) and −0.05 to +0.03 Å for Al–O (1.74 to 1.91 Å long, and changing most at 1.91).", "For the three strongest lines, the sites with at least 15% of the kinetic energy are: O1 (30%), O3 (29%) and O2 (17%) in the Ag line at 492 cm⁻¹; O3 (59%) and O2 (25%) in the Ag line at 176 cm⁻¹; Al (38%), O3 (33%) and Si (20%) in the Ag line at 289 cm⁻¹. An element's sites are numbered in the structure's order.", "A separate calculation of its harmonic spectrum, by frozen waves, found no imaginary mode at its own wavevectors."]}, "run_times": {"this_property": ["r²SCAN DFPT Γ-point phonons, permittivity and Born charges with their ground state (22 atoms, 45 k-points, further k-points of its own for the field's response): 4 s on one H100 GPU.", "r²SCAN DFPT Raman tensors and χ⁽²⁾ with their ground state (22 atoms, 18 k-points, 75-point k-mesh for the density and further k-points of its own for the field's response): 29 s on 16 vCPUs (AMD EPYC).", "Together these used 7.7 vCPU-minutes and 4 s of an H100."]}}